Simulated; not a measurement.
{"formula": "La2Ag2O2TeS", "space_group": "P4mm", "property": "refractive index and optical absorption", "method": {"name": "r²SCAN by independent particles, moved to HSE06's gap, without excitons, local fields, phonons or spin–orbit coupling", "program": "dft", "known_error": "In our tests on 54 crystals with direct gaps over 1.2 eV, it missed the refractive index measured below the gap by 3% on average, while Abbe numbers were about a quarter too high, and absorption near the edge was often only half the measured."}, "notes": ["If p, d or f levels of Te form a band edge, spin–orbit coupling mixes them, which can shrink the spread between polarisations. r²SCAN misplaces the f levels of La, so the transitions from or to them are unreliable.", "The onsets share the error of HSE06's gap. In our tests on 80 compounds of Cu or Ag, HSE06 missed the measured gap by 0.35 eV on average, and was usually too narrow.", "The remaining notes are on the crystal's structure and ground state.", "r²SCAN puts Cu's and Ag's filled d levels too high, so such a compound's gap is typically 0.6 to 1.1 eV too narrow, and can close.", "With spin–orbit coupling a gap in r²SCAN is usually too narrow, so it needn't be nearer the real one than the gap without."], "caution": "Some of these results are doubtful; see the notes after them.", "values": {"refractive_index_at_long_wavelengths": 2.61, "electronic_permittivity": 6.8, "refractive_index_at_589_nm": 2.86, "birefringence_at_long_wavelengths": 0.04, "birefringence_at_589_nm": 0.0, "abbe_number": null, "onset_of_direct_absorption_at_1_per_μm_eV": 2.08, "onset_above_band_gap_eV": 0.11, "onset_of_direct_absorption_at_10_per_μm_eV": 3.46, "direct_absorption_at_589_nm_per_μm": 1.1, "efficiency_of_an_ideal_solar_cell_0.5_μm_thick_by_direct_absorption_percent": 19.2}, "structure": {"cell": {"a": 4.154, "c": 9.546}, "sites": [["Ag", "2c", 0.5, 0, 0], ["La", "1a", 0, 0, 0.3389], ["La", "1b", 0.5, 0.5, 0.589], ["O", "2c", 0.5, 0, 0.4658], ["Te", "1a", 0, 0, 0.7891], ["S", "1b", 0.5, 0.5, 0.1791]], "relaxed_in": "r²SCAN", "starting_structure": "a calculated one from the Open Quantum Materials Database"}, "ground_state": {"method": "r²SCAN", "program": "dft", "energy_above_hull_meV_per_atom": 39, "magnetic_order": "none"}, "notes_on_the_results": {"notes": ["Every transition is moved up by 0.43 eV, which makes the least direct gap 1.97 eV, as in HSE06. That is also its band gap.", "The transition across r²SCAN's least direct gap, at Γ, is allowed: its Kane energy 2|p|²/m is 1.47 eV, as a mean over polarisations (2.2 across c and 0.00 along c). That is summed over the 2 transitions within about 0.03 eV of the lowest.", "Some polarisation reaches 1 per μm at 2.02 eV, and at 2.80 eV all of them do, a spread of 0.79 eV. By axis, it is first reached at 2.02 eV across c and 2.80 eV along c.", "Up to 9 eV, the mean ε₂, smoothed by 0.1 eV, has peaks of 11 at 4.2 eV, 7.5 at 6.5 eV and 7.4 at 7.6 eV.", "Light of 589 nm lies above the direct gap, so the index there is the real part of a complex one, which we haven't tested and which can change fast with the wavelength. The index rises by 0.1594 from 656 to 486 nm, for an Abbe number of 11.7, which doesn't count, since the crystal absorbs at or near those wavelengths.", "Sunlight (AM1.5G) offers 15.3 mA/cm² above the band gap of 1.97 eV, of which a film 500 nm thick on a mirror, with no reflection at its front, absorbs 12.5. With only the radiative loss of a perfect absorber with that gap, a film's efficiency would be 19.2%.", "Spin–orbit coupling, which is left out, narrows the least direct gap by 0.21 eV, and may move the onsets by as much. The absorption at 589 nm could then be much stronger."]}, "run_times": {"this_property": ["HSE06 single point (8 atoms, 64 k-points): 23 s on 16 vCPUs (AMD EPYC).", "r²SCAN single point with independent-particle optics, 2 runs (8 atoms, 100 k-points): 19 s (1 k-point for the optics, 38 empty bands) and 2.5 min (57 empty bands, k·p interpolation between the k-points) on 4 vCPUs (AMD EPYC).", "Together these used 17 vCPU-minutes."]}}